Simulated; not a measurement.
{"formula": "LiYSiO4", "space_group": "Pnma", "property": "effective masses", "method": {"name": "r²SCAN without spin–orbit coupling or phonons, as the bare bands' conductivity masses, averaged over each edge's carriers at 300 K", "program": "The DFT code and BoltzTraP2 26.3.1", "known_error": "We have no test on bands as narrow as its holes', whose masses depend strongly on the functional, and whose real carriers often hop as small polarons, while in our tests the electrons' masses of 12 semiconductors were 8% off HSE06's."}, "notes": ["A carrier's mass is the harmonic mean over directions.", "The distance to the next band is the least at one k-point, among the states within 0.1 eV of the edge.", "Values are capped at 50 mₑ. A heavier mass is only rough, and the interpolation's noise can make it far too light.", "Coordinates of k are in the reciprocal axes of the conventional cell.", "The remaining notes are on the crystal's structure and ground state.", "The gap in r²SCAN is typically 20 to 30% too narrow, by our tests."], "caution": "The crystal's structure or ground state is in some doubt; see the notes after the results.", "structure": {"cell": {"a": 10.787, "b": 6.33, "c": 4.902}, "sites": [["Li", "4a", 0, 0, 0], ["Y", "4c", 0.2218, 0.25, 0.4659], ["Si", "4c", 0.4148, 0.25, 0.9059], ["O", "4c", 0.0528, 0.25, 0.7243], ["O", "4c", 0.4062, 0.25, 0.2332], ["O", "8d", 0.1594, 0.5484, 0.2649]], "relaxed_in": "r²SCAN", "starting_structure": "a calculated one from the Materials Cloud three-dimensional crystals database, as copied in the data set Massive Atomic Diversity"}, "values": {"electron_mass_mₑ": 0.61, "electron_masses_by_direction_mₑ": {"along a": 0.59, "along b": 0.62, "along c": 0.63}, "electron_density_of_states_mass_mₑ": 0.6, "effective_density_of_conduction_states_at_300_K_per_cm3": 1.2e+19, "conduction_bottom_at": "Γ", "distance_to_the_next_conduction_band_eV": 0.68, "hole_mass_mₑ": 4.1, "hole_masses_by_direction_mₑ": {"along b": 1.6, "along c": 12, "along a": "over 50"}, "hole_density_of_states_mass_mₑ": 9.7, "effective_density_of_valence_states_at_300_K_per_cm3": 7.6e+20, "valence_top_at": "zone-boundary point k = (0.5, 0, 0.5)", "distance_to_the_next_valence_band_eV": 0.0}, "ground_state": {"method": "r²SCAN", "program": "dft", "energy_above_hull_meV_per_atom": 16, "magnetic_order": "none"}, "notes_on_the_results": {"notes": ["Holes, whose edge lies at the zone-boundary point k = (0.5, 0, 0.5): 1.57 mₑ along b, 12.4 along c and 69 along a, with a harmonic mean of 4.09. Their density-of-states mass, with all bands and valleys, is 9.72 mₑ. Two bands meet at the edge.", "The remaining notes are on the crystal's structure and ground state.", "The crystal lies 16 meV per atom above another structure of this formula, one from the Materials Project in space group P2_1/c."]}, "run_times": {"this_property": ["r²SCAN single point with band energies, 5 runs (28 atoms, 36 k-points): from 10 s (bands at 36 k-points) to 19 s (bands at 320 k-points) on 16 vCPUs (AMD EPYC), summing to 80 s.", "r²SCAN single point with band energies (28 atoms, 36 k-points, bands at 1 k-point): 12 s on 4 vCPUs (AMD EPYC).", "BoltzTraP2, band interpolation and Boltzmann transport (28 atoms, 10 bands, 465 irreducible k-points): 5 s on 4 vCPUs (Intel Xeon).", "Together these used 22 vCPU-minutes."]}}